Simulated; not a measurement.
{"molecule": "OsF", "what": "How osmium monofluoride ionises, takes up an electron and breaks into ions, in the gas", "formula": "FOs", "about": "Each species is calculated as one molecule in vacuum, in its lowest form found. Molecules are chosen to fill series, and some have never been made.", "series": ["The ions of MF, in the gas", "The ions of OsX, in the gas", "The ions of OsOₙF, in the gas", "The ions of OsFₙ, in the gas", "Ions by the loss of F from MF, in the gas", "Ions by the loss of X from OsX, in the gas", "Ions by the loss of F from OsOₙF, in the gas", "Ions by the loss of F from OsFₙ, in the gas"], "method": {"program": "PySCF 2.15.1, with density fitting. Our own code converges most of its orbitals, by direct minimisation, moves the atoms, and does some of its sums in a faster order.", "structures": "Relaxed in ωB97X-D3(BJ) and def2-TZVP (def2-SVP on C and H past 12 atoms), with core potentials beyond Kr, and with diffuse s and p functions for an anion. Differences of its forces gave the harmonic vibrations. Hirshfeld's charges and spins rest on spherical, spin-restricted Hartree–Fock atoms in their ground configurations, with fractional fillings.", "search": "A neutral's shapes, conformers and spins were searched with the learned potential OrbMol-v2, and then with DFT. Each ion was relaxed in its likely spins, first in def2-SVP, from the neutral's structure, from forms that the potential proposed and, with up to 8 atoms, from stretched and bent ones. It's the lowest form that any start reached, even if its bonds changed. Other isomers weren't searched for, and may lie lower.", "energies": "Differences of single points on those structures, with all electrons and scalar relativity (X2C), in x2c-TZVPPall with diffuse s, p and d functions (on H, x2c-TZVPall with a diffuse s). Each electronic state is the lowest found in ωB97X-D3(BJ), and the other methods start from it. Open shells are unrestricted, and so is a singlet where that was found to lower it. The main method is ωB97M-V, whose VV10 term is added after convergence, and B2GP-PLYP is a double hybrid. Each species has the spin that is lowest in ωB97M-V, unless all three other functionals put another lower. PBE0, and r²SCAN more so, tend to spread a hole or an extra electron too widely, which makes such ions too stable. An anion counts only if it holds its electron, in ωB97M-V and at its own structure, since the energy of one that doesn't depends on the basis.", "CCSD(T)": "On BHandHLYP's determinant of the same state, in x2c-QZVPPall with diffuse s to f functions (on H, x2c-TZVPPall with diffuse s and p). The empty orbitals are cut to the natural ones with fillings over about 10⁻⁴, and MP2 adds the rest. The valence is correlated, with the outer core of groups 1 to 12 and the filled d shell of groups 13 and 14. It isn't extrapolated to a complete basis.", "shared_terms": "Every method's value includes the same spin–orbit shift, from two-component X2C with Boettger's screening, in a split-valence basis, with 30% exact and 70% non-collinear Slater exchange, whose spin part is scaled where a transition metal's spin would otherwise change. In tests that scaling itself lowered a state by up to 0.14 eV (2% of an ionisation energy), and which states had it isn't recorded. The shift can also miss much of a degenerate level's lowering, which matters most in small radicals of heavy metals. Adiabatic values and thresholds are for 0 K, with the same unscaled zero-point energies. Vertical ones have none. An affinity is positive where the anion lies below the neutral."}, "checks_against_measurements": ["On 24 measured vertical ionisation energies of transition metals' compounds (d⁰ and d¹⁰ halides and oxides, metallocenes and two carbonyls), ωB97M-V is off by a mean of 0.22 eV (2.3%), which passes the limit of 5% that was set beforehand, as do its trends. It had no case like this one, so this counts as unchecked.", "On 23 measured adiabatic ionisation energies of transition metals' compounds (small oxides, carbonyls, Cp compounds and three monofluorides), ωB97M-V is off by a mean of 0.22 eV (2.9%), which passes the limit of 5% that was set beforehand, as do its trends. It had no case like this one, so this counts as unchecked.", "On 36 measured adiabatic electron affinities of transition metals' compounds (mostly oxides and carbonyls, with only two halides), ωB97M-V is off by a mean of 0.20 eV (9.8%), which passes the limit of 12% that was set beforehand, as do its trends. It had no case like this one, so this counts as unchecked.", "On 14 measured vertical detachment energies (two thirds of them of metal halides' closed-shell anions), ωB97M-V is off by a mean of 0.13 eV (2.7%), but that is too few to judge. It gave no value for 1 more. Its mean signed error is -2.0%, and its largest is 0.22 eV. Its differences between related molecules are 17% off, and 5 of the 5 that are clearly not zero have the right sign. The other methods' mean errors are PBE0-D3(BJ) 11.1% on 14, r²SCAN-D4 15.0% on 14, B2GP-PLYP-D3(BJ) 5.4% on 14, CCSD(T) 1.2% on 14.", "On 16 measured thresholds of dissociative ionisation (of halomethanes, three hydrides and three carbonyls), ωB97M-V is off by a mean of 0.25 eV (2.1%), which passes the limit of 3% that was set beforehand, as do its trends. It had no case like this one, so this counts as unchecked.", "Vertical affinities and the other thresholds have no check of their own."], "check_of_the_search": "120 of these molecules, of up to 25 atoms, were drawn at random and calculated again from other starts, with twice the search. Of 63 main-group ones, 59 kept their ionisation energies and adiabatic affinity within 0.05 eV (about 0.5% of an ionisation energy), and in 1 a value changed by over 0.2 eV or only one search found the ion. Of 57 with a transition metal, 54 kept their ionisation energies and adiabatic affinity within 0.05 eV (about 0.5% of an ionisation energy), and in none a value changed by over 0.2 eV or only one search found the ion.", "check_in_a_second_code": "Psi4 1.11 repeated ωB97M-V's single points for 56 small molecules drawn at random, from its own first guess and with no search for the electronic state. Of 99 adiabatic ionisation energies and affinities, 88 agree within 0.02 eV (about 0.2% of an ionisation energy, or 1% of an affinity), and 9 differ by over 0.1 eV. In 8 of those Psi4's total energies are the higher, as they would be if it stopped in a higher state. The median difference is 0.3 meV. ", "doubts": ["Some of these results are doubtful; see the notes after them."], "ionisation": {"vertical_ionisation_energy": {"eV": {"ωB97M-V": 8.93, "PBE0-D3(BJ)": 8.83, "r²SCAN-D4": 8.99, "B2GP-PLYP-D3(BJ)": 8.91, "CCSD(T)": 8.91}, "agreement": "They agree on its sign, and span 0.16 eV (2% of ωB97M-V's).", "of_which_eV": {"spin–orbit": 0.33}}, "adiabatic_ionisation_energy": {"eV": {"ωB97M-V": 8.92, "PBE0-D3(BJ)": 8.81, "r²SCAN-D4": 8.97, "B2GP-PLYP-D3(BJ)": 8.9, "CCSD(T)": 8.9}, "agreement": "They agree on its sign, and span 0.16 eV (2% of ωB97M-V's).", "of_which_eV": {"zero-point": 0.0, "spin–orbit": 0.33}}, "the_ion's_relaxation_from_the_neutral's_structure_in_ωB97M-V_eV": -0.02, "the_orbital_that_is_emptied_in_ωB97M-V": {"percent_on": {"Os 6s": 71, "Os 5d": 28}, "rms_radius_Å": 1.6, "without_that_electron_it_is_a": "quintet"}}, "attachment": {"vertical_electron_affinity": {"eV": {"ωB97M-V": 1.34, "PBE0-D3(BJ)": 1.42, "r²SCAN-D4": 1.41, "B2GP-PLYP-D3(BJ)": 1.4, "CCSD(T)": 1.53}, "agreement": "They agree on its sign, and span 0.19 eV (14% of ωB97M-V's).", "of_which_eV": {"spin–orbit": -0.29}}, "adiabatic_electron_affinity": {"eV": {"ωB97M-V": 1.6, "PBE0-D3(BJ)": 1.63, "r²SCAN-D4": 1.61, "B2GP-PLYP-D3(BJ)": 1.64, "CCSD(T)": 1.79}, "agreement": "They agree on its sign, and span 0.19 eV (12% of ωB97M-V's).", "of_which_eV": {"zero-point": 0.01, "spin–orbit": -0.33}}, "anion's_vertical_detachment_energy": {"eV": {"ωB97M-V": 2.17, "PBE0-D3(BJ)": 2.03, "r²SCAN-D4": 2.14, "B2GP-PLYP-D3(BJ)": 2.16, "CCSD(T)": 2.19}, "agreement": "They agree on its sign, and span 0.16 eV (7% of ωB97M-V's).", "of_which_eV": {"spin–orbit": 0.0}}, "the_ion's_relaxation_from_the_neutral's_structure_in_ωB97M-V_eV": -0.28, "the_extra_electron's_orbital_in_the_relaxed_anion_in_ωB97M-V": {"percent_on": {"Os 6s": 78, "Os 5d": 19}, "rms_radius_Å": 1.9, "without_that_electron_it_is_a": "sextet"}}, "breaking": {"a_threshold_is": "The least energy that an electron has to bring, for two parts at rest in their lowest forms. An ion can appear later than that, since no barrier or rate of breaking is calculated, and attachment happens only at the molecule's resonances, which aren't calculated either. A negative threshold means that the step gives out energy. To break a bond into neutrals or an ion pair, an electron usually has to excite the molecule first, which can take several eV more than the energy given. Only the breaks that are listed were calculated, and another, such as one within a ligand or the loss of H2 or HX, may need less.", "breaks": [{"parts": [{"species": "Os", "name": "osmium atom", "spins": {"Os": "quintet", "Os⁺": "sextet", "Os⁻": "quartet"}, "in_ωB97M-V_eV": {"adiabatic ionisation energy": 8.54, "adiabatic electron affinity": 0.75}}, {"species": "F", "name": "fluorine atom", "spins": {"F": "doublet", "F⁺": "triplet", "F⁻": "singlet"}, "in_ωB97M-V_eV": {"adiabatic ionisation energy": 17.43, "adiabatic electron affinity": 3.34}}], "thresholds": [{"bond dissociation energy at 0 K": "OsF → Os + F", "eV": {"ωB97M-V": 4.36, "PBE0-D3(BJ)": 4.44, "r²SCAN-D4": 4.81, "B2GP-PLYP-D3(BJ)": 4.32, "CCSD(T)": 4.24}, "agreement": "They agree on its sign, and span 0.57 eV (13% of ωB97M-V's).", "of_which_eV": {"zero-point": -0.04, "spin–orbit": 0.35}}, {"dissociative ionisation": "e⁻ + OsF → Os⁺ + F + 2 e⁻", "eV": {"ωB97M-V": 12.9, "PBE0-D3(BJ)": 12.62, "r²SCAN-D4": 13.04, "B2GP-PLYP-D3(BJ)": 12.72, "CCSD(T)": 12.58}, "agreement": "They agree on its sign, and span 0.46 eV (4% of ωB97M-V's).", "of_which_eV": {"zero-point": -0.04, "spin–orbit": 0.37}, "dissociation_energy_of_OsF⁺_into_these_in_ωB97M-V_eV": 3.99}, {"dissociative ionisation": "e⁻ + OsF → Os + F⁺ + 2 e⁻", "eV": {"ωB97M-V": 21.79, "PBE0-D3(BJ)": 21.87, "r²SCAN-D4": 22.34, "B2GP-PLYP-D3(BJ)": 21.69, "CCSD(T)": 21.57}, "agreement": "They agree on its sign, and span 0.77 eV (4% of ωB97M-V's).", "of_which_eV": {"zero-point": -0.04, "spin–orbit": 0.35}, "dissociation_energy_of_OsF⁺_into_these_in_ωB97M-V_eV": 12.88}, {"dissociative attachment": "e⁻ + OsF → Os⁻ + F", "eV": {"ωB97M-V": 3.62, "PBE0-D3(BJ)": 3.41, "r²SCAN-D4": 3.65, "B2GP-PLYP-D3(BJ)": 3.43, "CCSD(T)": 3.33}, "agreement": "They agree on its sign, and span 0.32 eV (9% of ωB97M-V's).", "of_which_eV": {"zero-point": -0.04, "spin–orbit": 0.3}, "dissociation_energy_of_OsF⁻_into_these_in_ωB97M-V_eV": 5.22}, {"dissociative attachment": "e⁻ + OsF → Os + F⁻", "eV": {"ωB97M-V": 1.03, "PBE0-D3(BJ)": 1.22, "r²SCAN-D4": 1.53, "B2GP-PLYP-D3(BJ)": 0.97, "CCSD(T)": 0.9}, "agreement": "They agree on its sign, and span 0.63 eV (61% of ωB97M-V's).", "of_which_eV": {"zero-point": -0.04, "spin–orbit": 0.35}, "dissociation_energy_of_OsF⁻_into_these_in_ωB97M-V_eV": 2.63}, {"ion pair": "e⁻ + OsF → Os⁺ + F⁻ + e⁻", "eV": {"ωB97M-V": 9.57, "PBE0-D3(BJ)": 9.4, "r²SCAN-D4": 9.76, "B2GP-PLYP-D3(BJ)": 9.37, "CCSD(T)": 9.24}, "agreement": "They agree on its sign, and span 0.52 eV (5% of ωB97M-V's).", "of_which_eV": {"zero-point": -0.04, "spin–orbit": 0.37}}]}], "notes": ["In ωB97M-V the lowest dissociative ionisation here is e⁻ + OsF → Os⁺ + F + 2 e⁻, at 12.90 eV. It's the lowest in the other methods too.", "In ωB97M-V the lowest dissociative attachment here is e⁻ + OsF → Os + F⁻, at 1.03 eV. It's the lowest in the other methods too."]}, "structures": [{"species": "OsF", "spin": "quartet", "⟨S²⟩_in_ωB97M-V": 3.79, "spins_relaxed": ["doublet", "quartet", "sextet"], "electronic_energies_of_other_low_spins_over_this_one_eV": {"sextet": {"ωB97M-V": 0.22, "PBE0-D3(BJ)": 0.05, "r²SCAN-D4": 0.18, "B2GP-PLYP-D3(BJ)": 0.17}}, "starts_relaxed": {"by the learned potential": 30, "by DFT": 9}, "in_ωB97X-D3(BJ)": {"parts": [{"part": "Os", "count": 1, "Hirshfeld_charge_e": 0.18, "Hirshfeld_spin": 2.83}, {"part": "F", "count": 1, "distances_Å": {"Os–F": 1.823}, "Hirshfeld_charge_e": -0.18, "Hirshfeld_spin": 0.17}], "zero_point_energy_eV": 0.042, "harmonic_wavenumbers_cm⁻¹": "683", "atoms_Å": "Os 0.000 0.000 0.000; F -1.013 -1.491 -0.273"}}, {"species": "OsF⁺", "spin": "quintet", "⟨S²⟩_in_ωB97M-V": 6.01, "spins_relaxed": ["singlet", "triplet", "quintet", "septet"], "starts_relaxed": {"by DFT": 10}, "in_ωB97X-D3(BJ)": {"parts": [{"part": "Os", "count": 1, "Hirshfeld_charge_e": 1.07, "Hirshfeld_spin": 3.73}, {"part": "F", "count": 1, "distances_Å": {"Os–F": 1.798}, "Hirshfeld_charge_e": -0.07, "Hirshfeld_spin": 0.27}], "zero_point_energy_eV": 0.046, "harmonic_wavenumbers_cm⁻¹": "743", "atoms_Å": "Os 0.000 0.000 0.000; F -1.047 -1.435 -0.281"}}, {"species": "OsF⁻", "spin": "quintet", "⟨S²⟩_in_ωB97M-V": 6.02, "spins_relaxed": ["singlet", "triplet", "quintet"], "starts_relaxed": {"by DFT": 9}, "in_ωB97X-D3(BJ)": {"parts": [{"part": "Os", "count": 1, "Hirshfeld_charge_e": -0.59, "Hirshfeld_spin": 3.81}, {"part": "F", "count": 1, "distances_Å": {"Os–F": 2.007}, "Hirshfeld_charge_e": -0.41, "Hirshfeld_spin": 0.19}], "zero_point_energy_eV": 0.029, "harmonic_wavenumbers_cm⁻¹": "460", "atoms_Å": "Os 0.000 0.000 0.000; F -1.125 -1.630 -0.325"}}], "notes_on_the_results": {"doubts": ["The spin–orbit shift, which is only rough for a transition metal's ions, is 0.37 eV for e⁻ + OsF → Os⁺ + F⁻ + e⁻ (and over 0.1 eV for the vertical electron affinity, the adiabatic electron affinity, the vertical ionisation energy, the adiabatic ionisation energy and 5 more thresholds)."]}, "run_times": ["search over shapes, conformers and spins, with the learned potential OrbMol-v2 (2 atoms): 10 s on 4 vCPUs (AMD EPYC).", "ωB97X-D3(BJ) relaxations of a neutral species, with its vibrations, and its single points in four functionals and with spin–orbit coupling, and its ions at that structure, its Hartree–Fock orbitals and its dipole in small fields, in PySCF, 3 runs (1 to 2 atoms): 14 to 354 s each on 4 vCPUs (AMD EPYC).", "CCSD(T) in a quadruple-zeta basis, in PySCF, 3 runs (2 atoms): 87 to 263 s each on 8 vCPUs (AMD EPYC).", "ωB97X-D3(BJ) relaxations of a cation, with its vibrations, and its single points in four functionals and with spin–orbit coupling, in PySCF, 3 runs (1 to 2 atoms): 10 to 130 s each on 4 vCPUs (AMD EPYC).", "ωB97X-D3(BJ) relaxations of an anion, with its vibrations, and its single points in four functionals and with spin–orbit coupling, in PySCF, 3 runs (1 to 2 atoms): 13 to 277 s each on 4 vCPUs (AMD EPYC).", "CCSD(T) in a quadruple-zeta basis, in PySCF, 6 runs (1 atoms): 7 to 84 s each on 4 vCPUs (AMD EPYC)."]}